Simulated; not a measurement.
{"formula": "MnZrO3", "space_group": "R-3", "property": "magnetic ground state among collinear orders", "method": {"name": "r²SCAN+U (U = 1.7 eV on Mn)", "program": "dft", "known_error": "On oxides and halides with a U in our tests, it told rightly whether a magnet has a net moment or is an antiferromagnet in 158 of 184, missed measured ordered moments by 0.3 μB on average, and gave an order to 10 of 11 that really have none. Its competing phases and elements may have used any of our builds. Put on one zero, their energies agreed within 0.13 meV per atom in nine of ten, but about one magnetic run in fifty ended in another state."}, "notes": ["The moments are spins alone, and a site's is that within a sphere whose radius is about 0.4 of its atom's shortest bond.", "In our tests on oxides of divalent Mn or Ni, the gap in r²SCAN with a U was mostly too narrow, by up to 1.8 eV."], "caution": "Some of these results are doubtful; see the notes after them.", "values": {"magnetic_order": "antiferromagnetic", "kind_of_order_is_decided_in_this_method": true, "net_moment_μB_per_formula_unit": 0.0, "site_moments_μB": {"Mn": [4.23, -4.23]}, "list_of_orders": [{"order": "the ground state's order (spins opposed in all of the Mn–Mn pairs at 3.24 Å and all at 4.02 Å)", "energy_meV_per_magnetic_atom": -10.5}, {"order": "spins opposed in all of the Mn–Mn pairs at 3.24 Å and none at 4.02 Å", "energy_meV_per_magnetic_atom": -10.2}, {"order": "spins opposed in 2/3 of the Mn–Mn pairs at 3.24 Å and none at 4.02 Å", "energy_meV_per_magnetic_atom": -9.1}, {"order": "spins opposed in 2/3 of the Mn–Mn pairs at 3.24 Å and all at 4.02 Å", "energy_meV_per_magnetic_atom": -8.1}, {"order": "parallel spins", "energy_meV_per_magnetic_atom": 0}]}, "structure": {"cell": {"a": 5.44, "c": 14.436}, "sites": [["Mn", "6c", 0, 0, 0.14], ["Zr", "6c", 0, 0, 0.3551], ["O", "18f", 0.0142, 0.3064, 0.2534]], "relaxed_in": "r²SCAN+U (U = 1.7 eV on Mn)", "starting_structure": "a calculated one from the Materials Project"}, "ground_state": {"method": "r²SCAN+U", "program": "dft", "energy_above_hull_meV_per_atom": 40}, "notes_on_the_results": {"notes": ["By their coarse meshes of k-points, the list's energies can be several meV off.", "Another structure of this formula, one from the Materials Project in space group R3c, lies 12 meV per atom below the crystal.", "Spins are opposed in all of the Mn–Mn pairs at 3.23 Å and in all at 4.04 Å. The spins form alternating (012) layers, 1.7 to 2.2 Å apart.", "This is the lowest state found from eight collinear starts. The list's distances and energies, per Mn, are from rougher runs with fewer k-points, on the structure relaxed from parallel spins. With the two compared states relaxed and with the full k-points, this state lies 10.7 meV per Mn below parallel spins. The list leaves out further states, from −6.2 up."]}}